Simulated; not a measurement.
{"formula": "Pd9Bi2Sb", "space_group": "P4/mmm", "property": "Bader charges", "method": {"name": "r²SCAN, with Bader's analysis of the density", "program": "our DFT code", "known_error": "In our tests on over 100 crystals, our DFT code's and VASP's mean charges of an element differed by 0.01 e in the median, and by about 0.3 e at most, in perchlorates, where our DFT code's match a calculation with all the electrons."}, "notes": ["A Bader charge is not an oxidation state: in a salt it's usually smaller, and in an alloy it also counts how the atoms share the space.", "Our own script averages the atoms' charges, and gives any maximum of the density on a bond between two like atoms of a non-metal or metalloid to those atoms.", "Electrons between the atoms, as in an electride, count as an atom's unless the density has a maximum there.", "The values leave out spin–orbit coupling."], "structure": {"cell": {"a": 4.081, "c": 12.211}, "sites": [["Pd", "1a", 0, 0, 0], ["Pd", "2e", 0, 0.5, 0.5], ["Pd", "2g", 0, 0, 0.3295], ["Pd", "4i", 0, 0.5, 0.1591], ["Bi", "2h", 0.5, 0.5, 0.3309], ["Sb", "1c", 0.5, 0.5, 0]], "relaxed_in": "r²SCAN", "starting_structure": "a calculated one from the Alexandria database"}, "values": {"mean_charges_e": {"Pd": -0.21, "Bi": 0.63, "Sb": 0.62}, "mean_basin_volumes_Å3": {"Pd": 16.4, "Bi": 19.0, "Sb": 17.3}}, "ground_state": {"method": "r²SCAN", "program": "our DFT code", "energy_above_hull_meV_per_atom": 46, "magnetic_order": "none"}, "run_times": {"this_property": ["Our DFT code, r²SCAN single point with Bader charges (12 atoms, 432 k-points): 32 s on 4 vCPUs (AMD EPYC)."]}}